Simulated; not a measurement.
{"formula": "CrMn2Zn", "space_group": "P4/mmm", "property": "electric field gradients and quadrupole couplings", "method": {"name": "r²SCAN", "program": "dft", "known_error": "In our tests on 74 crystals, none a known magnet or with a U, 83 quadrupole couplings lay typically 10% from the measured ones, but small ones can be far off, and in four salts with nearly degenerate d orbitals Fe's Mössbauer splittings were mostly 1.6 to 3 times too large."}, "notes": ["The gradients are for atoms at rest. Vzz is the tensor's principal value of largest size. A coupling is the size of eQVzz/h, for the isotope's tabulated quadrupole moment Q (Stone, IAEA, INDC(NDS)-0833, 2021).", "The gradients are those of the magnetic state, whose order, uneven filling of the orbitals or slight distortion can give a site a gradient or an asymmetry that the structure's symmetry forbids. Where it makes a site's atoms differ, the largest is given. An NQR line leaves out the hyperfine field of that order, which would split it.", "The remaining notes are on the crystal's structure and ground state.", "r²SCAN puts the magnetic metals Cr, Fe and Co too low in energy beside many of their compounds, so one that has been made can seem unstable, most of all where that element is among its competing phases.", "r²SCAN can give a metal moments that are too large, or that the real one lacks, and can choose the wrong order.", "r²SCAN's large moments on Mn made several metals' volumes over 5% too large in our tests."], "caution": "Some of these results are doubtful; see the notes after them.", "values": {"sites": {"Cr": {"Vzz_1e21_V_per_m2": -1.04, "asymmetry": 0.0, "isotope": "53Cr", "quadrupole_coupling_size_MHz": 3.79, "highest_NQR_line_MHz": 1.89}, "Mn": {"Vzz_1e21_V_per_m2": -0.8, "asymmetry": 0.0, "Vzz_axis": "along c", "isotope": "55Mn", "quadrupole_coupling_size_MHz": 6.39, "highest_NQR_line_MHz": 1.92}, "Zn": {"Vzz_1e21_V_per_m2": -0.2, "asymmetry": 0.0, "isotope": "67Zn", "quadrupole_coupling_size_MHz": 0.583, "highest_NQR_line_MHz": 0.175}}}, "structure": {"cell": {"a": 3.029, "c": 6.172}, "sites": [["Cr", "1a", 0, 0, 0], ["Mn", "2h", 0.5, 0.5, 0.2487], ["Zn", "1b", 0, 0, 0.5]], "relaxed_in": "r²SCAN", "starting_structure": "a calculated one from the Alexandria database"}, "ground_state": {"method": "r²SCAN", "program": "dft", "energy_above_hull_meV_per_atom": 9, "magnetic_order": "ferrimagnetic"}, "notes_on_the_results": {"notes": ["By Löwdin's projections, Mn's d orbitals hold 5.65 electrons, and dxy + dx²−y² − (dxz + dyz)/2 − dz² is −0.02, with z along the axis of Vzz. These counts move charge from anions to cations, so they compare only between sites with like neighbours, and to about 0.03 electron. A positive imbalance makes Vzz more positive, but uneven p orbitals, which aren't counted, often outweigh it.", "At Cr and Zn, a coarser mesh of k-points may change the gradient by up to a quarter, or by 0.04 × 10²¹ V/m² where it is small."]}, "run_times": {"this_property": ["r²SCAN single point with electric field gradients, 2 runs (4 atoms, spin-polarised): 31 s (7,056 k-points) and 69 s (17,496 k-points) on 16 vCPUs (AMD EPYC).", "r²SCAN single point (4 atoms, 3,584 k-points, spin-polarised): 30 s on 4 vCPUs (AMD EPYC).", "Together these used 29 vCPU-minutes."]}}